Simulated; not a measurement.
{"formula": "Sc4C2P", "space_group": "Cmcm", "property": "magnetic moments under pressure", "method": {"name": "r²SCAN, from cells of slightly less and more volume with the shape and atoms relaxed, at 0 K", "program": "dft", "known_error": "In our tests of r²SCAN on three strongly magnetic metals, the net moment's fall with pressure was within 12% of the measured one in two of them, but three times too small in YFe₂, and in 29 crystals whose d ln m/d ln V was 1 or more, another meta-GGA found no magnetic order in half, and typically differed by a factor of two in the rest."}, "notes": ["The remaining notes are on the crystal's structure and ground state.", "r²SCAN can give a metal moments that are too large, or that the real one lacks, and can choose the wrong order."], "caution": "The crystal's structure or ground state is in some doubt; see the notes after the results.", "values": {"log_moment_slope_with_log_volume": 0.3, "hydrostatic_bulk_modulus_GPa": 125}, "structure": {"cell": {"a": 3.46, "b": 11.111, "c": 11.426}, "sites": [["Sc", "4a", 0, 0, 0], ["Sc", "4c", 0, 0.4368, 0.25], ["Sc", "8f", 0, 0.264, 0.6082], ["C", "8f", 0, 0.3659, 0.0605], ["P", "4c", 0, 0.1119, 0.25]], "relaxed_in": "r²SCAN", "starting_structure": "a calculated one from the Open Quantum Materials Database"}, "ground_state": {"method": "r²SCAN", "program": "dft", "energy_above_hull_meV_per_atom": 0, "magnetic_order": "antiferromagnetic", "kind_of_order_is_decided_in_this_method": false}, "notes_on_the_results": {"notes": ["With 2% less and more volume (steps of 0.02 in ln V), and the shape and atoms relaxed, in the same magnetic order, the pressure changes by +2.61 and −2.41 GPa, which is a bulk modulus of 125 GPa. Each 1% of volume changes a by 0.30%, b by 0.35% and c by 0.35%.", "The integral of the spin density's size, which is 0.12 μB per atom, changes by −0.63% when squeezed and by +0.59% when stretched, so d ln m/d ln V is 0.30.", "The remaining notes are on the crystal's structure and ground state.", "The magnetic order is undecided, since the lowest states are too close to rank with confidence."]}, "run_times": {"this_property": ["r²SCAN relaxation in a fixed cell, 6 runs (14 atoms, 450 k-points, spin-polarised): from 47 s (2 steps) to 75 s (4 steps) on 16 vCPUs (AMD EPYC), summing to 6.3 min."]}}